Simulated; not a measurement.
{"formula": "AuGaTe", "space_group": "P2_1/c", "property": "Mössbauer parameters", "of": {"nucleus": "197Au"}, "method": {"name": "r²SCAN+rVV10", "program": "dft", "known_error": "Those of linear gold(I) were 11 to 38% too small, and those of square-planar gold(III) up to 1.9 mm/s off, most of all where the measured one is near zero."}, "notes": ["Spin–orbit coupling is left out, which can move the gradients at and beside Au and Te. In our tests it moved some heavy elements' by next to nothing, and Bi's in Bi₂Se₃ by over half.", "The line was fitted to shifts from −1.47 to +2.45 mm/s, so one outside that range may be further off.", "The remaining notes are on the crystal's structure and ground state.", "Without spin–orbit coupling, a narrow gap in r²SCAN+rVV10 of a compound of Sb, Te, Hg or Tl can be too wide as well as too narrow."], "values": {"sites": {"Au": {"isomer_shift_mm_per_s": null, "quadrupole_splitting_mm_per_s": 3.64, "Vzz_1e21_V_per_m2": 33.4, "asymmetry": 0.42, "Vzz_axis": "at 87° to its shortest bond (to Ga)"}}}, "structure": {"cell": {"a": 6.75, "b": 6.588, "c": 7.493, "beta": 115.87}, "sites": [["Au", "4e", 0.2329, 0.238, 0.2467], ["Ga", "4e", 0.1192, 0.6064, 0.7965], ["Te", "4e", 0.3535, 0.6201, 0.1992]], "relaxed_in": "r²SCAN+rVV10", "starting_structure": "a calculated one from the Alexandria database"}, "ground_state": {"method": "r²SCAN+rVV10", "program": "dft", "energy_above_hull_meV_per_atom": 34, "magnetic_order": "none"}, "notes_on_the_results": {"notes": ["The parameters are for atoms at rest. Velocities are for the γ ray of 77.3 keV. The splitting has the sign of eQVzz, for the ground level's tabulated quadrupole moment Q of +547 mb (Stone, IAEA, INDC(NDS)-0833, 2021).", "At Au the isomer shift comes out as +3.86 mm/s.", "By Löwdin's projections in the DFT code, Au's d orbitals hold 9.61 electrons, and dxy + dx²−y² − (dxz + dyz)/2 − dz² is −0.23, with z along the axis of Vzz. These counts move charge from anions to cations, so they compare only between sites with like neighbours, and to about 0.03 electron. A positive imbalance makes Vzz more positive, but uneven p orbitals, which aren't counted, often outweigh it.", "The isomer shift is against a source in Pt, from the density at the nucleus by a straight line that is fitted to the measured shifts of 12 sites. It misses those by nearly a fifth of their range, so the shift isn't given as a value."]}, "run_times": {"this_property": ["r²SCAN+rVV10 single point with electric field gradients (12 atoms, 120 k-points): 27 s on 4 vCPUs (Intel Xeon).", "r²SCAN+rVV10 single point (12 atoms, 120 k-points): 13 s on 16 vCPUs (AMD EPYC).", "Together these used 5.3 vCPU-minutes."]}}